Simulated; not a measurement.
{"formula": "CaGa2As2O7", "space_group": "R32", "property": "elastic stiffness", "method": {"name": "r²SCAN, from the stresses under strains of about 1% with the atoms relaxed, at 0 K", "program": "dft", "known_error": "In our tests of r²SCAN on semiconductors and insulators without moments, the bulk modulus was typically 6% from the measured one (167 crystals), and the shear modulus 4%, mostly too high (57)."}, "notes": ["The constants are the independent ones, in Voigt's notation, with x along a and y in the plane of a and b.", "The first three moduli are a polycrystal's, as Hill's means of Reuss's and Voigt's bounds, and they give the sound speeds and the Debye temperature. The hydrostatic bulk modulus is a single crystal's, in the limit of zero pressure. The minimum conductivity is Cahill's estimate of what vibrations alone would carry in the same solid fully disordered, at high temperature, and isn't the crystal's.", "An elastically stable crystal can still have unstable vibrations.", "The remaining notes are on the crystal's structure and ground state.", "The gap in r²SCAN is typically 20 to 30% too narrow, by our tests."], "caution": "Some of these results are doubtful; see the notes after them.", "values": {"bulk_modulus_GPa": 70.5, "shear_modulus_GPa": 24.3, "young_modulus_GPa": 65.4, "poisson_ratio": 0.35, "elastically_stable": true, "elastic_constants_GPa": {"C11": 141, "C12": 76.6, "C13": 30.9, "C33": 101, "C44": 13.9, "C14": 5.9}, "density_g_per_cm3": 4.02, "hydrostatic_bulk_modulus_GPa": 67.7, "bulk_modulus_bounds_GPa": [67.7, 73.3], "shear_modulus_bounds_GPa": [20.3, 28.3], "universal_anisotropy_index": 2.0, "bulk_over_shear_modulus": 2.9, "young_moduli_along_x_y_z_GPa": [91.4, 91.4, 92.0], "linear_compressibilities_along_x_y_z_per_TPa": [3.49, 3.49, 7.78], "longitudinal_sound_speed_km_per_s": 5.06, "transverse_sound_speed_km_per_s": 2.46, "mean_sound_speed_km_per_s": 2.76, "debye_temperature_K": 332, "minimum_lattice_thermal_conductivity_W_per_m_K": 0.91}, "structure": {"cell": {"a": 5.174, "c": 23.58}, "sites": [["Ca", "3a", 0, 0, 0], ["Ga", "6c", 0, 0, 0.425], ["As", "6c", 0, 0, 0.2317], ["O", "3b", 0, 0, 0.5], ["O", "18f", 0.0264, 0.3103, 0.2704]], "relaxed_in": "r²SCAN", "starting_structure": "a calculated one from the Open Quantum Materials Database"}, "ground_state": {"method": "r²SCAN", "program": "dft", "energy_above_hull_meV_per_atom": 21, "magnetic_order": "none"}, "notes_on_the_results": {"notes": ["The crystal is so anisotropic that its polycrystal's shear modulus, and what follows from that, is only a rough guide."]}, "run_times": {"this_property": ["r²SCAN relaxation in a fixed cell for the elastic constants, 4 runs (12 atoms, 108 k-points): from 18 s (5 steps) to 25 s (7 steps) on 16 vCPUs (AMD EPYC), summing to 81 s.", "r²SCAN relaxation in a fixed cell for the elastic constants (12 atoms, 108 k-points, 2 steps): 14 s on 4 vCPUs (AMD EPYC).", "Together these used 23 vCPU-minutes."]}}